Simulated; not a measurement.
{"formula": "Ca4RhPd", "space_group": "C2/c", "property": "orbital make-up of the electronic states", "method": {"name": "r²SCAN, with Löwdin's projections of the states", "program": "our DFT code", "known_error": "In our tests on 61 crystals, our DFT code and VASP agreed within 0.05 eV on a centre and 1 point on a share nine times in ten, but another choice of orbitals often changes a share by 10 to 60% of itself, and typically moves a centre by 0.1 eV, or by 0.3 for an early metal's d and 0.7 for a metal's p."}, "notes": ["Our DFT code projects the states on free atoms' orbitals, made orthogonal by Löwdin's method, and our own script averages over energy, so counts and shares are approximate.", "A shell's centre is the mean energy of the middle 80% of its filled states, over all its element's atoms, and its marks are the means around their 10% and 90% points. Its count includes its share of the bonds, so a formally empty shell has one too.", "Energies are from the Fermi level, and states are counted down to −12 eV. A shell may have gaps between its marks, so its centre is a mean and needn't be a level. Weight in a distant band can pull a mark far out, and the centre too.", "Densities of states are of both spins, and are converged to about 5%, except beside narrow peaks and in dips. Those at the Fermi level are averaged over about 0.1 eV, so beside a steep edge they take in its tail.", "The empty d shell of Ca is projected on for the shares, and not for the counts.", "The d shell of Ca is wide enough to take in part of the neighbours' states, so its weight at the Fermi level can be too high."], "caution": "Some of these results are doubtful; see the notes after them.", "structure": {"cell": {"a": 9.182, "b": 13.472, "c": 6.406, "beta": 123.7}, "sites": [["Ca", "8f", 0.1253, 0.175, 0.0945], ["Ca", "8f", 0.2024, 0.4409, 0.2676], ["Rh", "4e", 0, 0.0023, 0.25], ["Pd", "4e", 0, 0.6374, 0.25]], "relaxed_in": "r²SCAN", "starting_structure": "a calculated one from the Alexandria database"}, "values": {"filled_shells": {"Rh 4d": {"electrons_per_atom": 9.0, "centre_eV": -1.83, "lower_mark_eV": -2.4, "upper_mark_eV": -1.1}, "Pd 4d": {"electrons_per_atom": 9.7, "centre_eV": -2.85, "lower_mark_eV": -3.1, "upper_mark_eV": -2.5}}, "states_at_the_fermi_level_per_eV_per_atom": 0.45, "mean_states_per_eV_per_atom_in_ranges_from_the_fermi_level": {"−1.5 to 0 eV": 0.57, "−0.3 to 0 eV": 0.44, "0 to 0.3 eV": 0.43, "0 to 1.5 eV": 0.69}, "shares_at_the_fermi_level_percent": {"Ca 3d": 50, "Rh 4d": 7, "Pd 4d": 2, "the rest": 41}, "states_at_the_fermi_level_per_eV_per_atom_of_its_element": {"Ca 3d": 0.33, "Rh 4d": 0.2, "Pd 4d": 0.064}}, "ground_state": {"method": "r²SCAN", "program": "our DFT code", "energy_above_hull_meV_per_atom": 0, "magnetic_order": "none"}, "notes_on_the_results": {"notes": ["Within 1.5 eV of the Fermi level the density of states, per eV and atom and averaged over about 0.1 eV, is highest (1.25) at the upper end of that range. Within 1.5 eV of the Fermi level it is lowest (0.41) at +0.10 eV.", "The rest of the states lies in shells that aren't named, such as most elements' outer s, or in no orbital, as between the atoms. At the Fermi level it is so large that the named shells are a poor description. Most metals' empty p shells aren't projected on, so their neighbours' counts and shares take in part of that weight."]}, "run_times": {"this_property": ["Our DFT code, r²SCAN single point with density of states, 2 runs (12 atoms, 6×6×6 k-mesh, 12×12×12 k-mesh for the density of states): 82 to 86 s each on 16 vCPUs (AMD EPYC).", "Of these, the runs added for the analysis of the shells (methods run: r²SCAN) used 23 vCPU-minutes.", "Of these, the runs added for the analysis of the Fermi level (methods run: r²SCAN) used 22 vCPU-minutes.", "A calculation may also rest on runs that weren't added for it."]}}